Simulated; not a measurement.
{"subject": "Diffusion of one Au adatom on Mo(211)", "series": ["Adatoms on Mo(211), in which the adatom changes", "Au adatoms on metals' bcc (211) faces, in which the substrate's metal changes"], "substrate": "The cell has Mo₈₄ and one adatom, in 10.89 × 13.34 Å at 90°, and is 23.2 Å high. It was cut from the bcc crystal (a = 3.143 Å in r²SCAN+rVV10), with close-packed rows along x, and its lowest 36 atoms are held. The clean slab was relaxed in each semilocal method, also from one random shake, which found nothing lower by over 0.02 eV. No other reconstruction was tried, whatever the real face does.", "method": {"r²SCAN+rVV10": "Plane-wave PAW in the DFT code, with a cutoff of 450 eV (the middle of a smooth one), 3 × 3 k-points centred on Γ, Gaussian smearing of 0.15 eV extrapolated to zero, and a dipole correction. Sites and saddles were run without spin, unless a test of each found a lower magnetic state. Each site and saddle is converged to 0.03 eV/Å on DFT's own forces, and each saddle's DFT curvature along its path is negative or nearly zero, unless a doubt says otherwise. Forces had an SCF tolerance of 1e-6 eV an atom, which is looser than the default. Each energy had the default, and the program's search for lower electronic states. In a magnetic slab that search keeps the order of the slab's moments.", "PBEsol": "Converged in the same way at its own lattice constant (-0.4%), with a cutoff of 420 eV. Its points began at r²SCAN+rVV10's, and it had no search of its own for other sites or paths.", "RPBE": "Converged in the same way at its own lattice constant (+1.0%), with a cutoff of 420 eV. Its points began at r²SCAN+rVV10's, and it had no search of its own for other sites or paths.", "search": "The learned potential PET-MAD-S v1.6.0 and then PET-OMat-S v1.0.0, corrected to this case's 21 r²SCAN+rVV10 points, proposed the structures. From 9 unlike places it found 2 sites and traced 3 paths between sites, and 4 exchanges with one surface atom, of which DFT followed the lowest if it came within about 0.6 eV of the hops. Every energy here is DFT's, but which sites a saddle joins, and the stability of each point in other directions, rest on that corrected potential. An exchange that DFT didn't follow can still end far below the adatom's lowest site.", "left_out": "The energies have no zero-point or thermal part, and no spin–orbit coupling. The cell is neutral, and the surface has no defects but those named."}, "known_errors": ["Against 87 measured barriers on flat faces, mostly of metals, r²SCAN+rVV10's median error is 26% (0.08 eV), more often too high than too low, which misses our mark of 20%. Between cases that share an adatom or a substrate and differ by over 0.1 eV, it has the right order in 169 of 186 pairs, with a mean error of 47% of the mean difference. The measurements have errors too, and those of different laboratories sometimes differ severalfold. On the 67 that all three have, the median errors are 25% in r²SCAN+rVV10, 26% in PBEsol and 19% in RPBE.", "Against 26 measured adsorption energies of metal atoms, nearly all on metals, r²SCAN+rVV10's median error is 26% (0.53 eV; always guessing the measured median gives 15%), and it binds too strongly in 21. That misses our mark of 10%.", "A harder search from other starts, begun on another potential, was made for 24 random cases of this sort. It changed none of 31 barriers by over 0.03 eV, and 2 more had a value in only one of the searches. Rearranged structures are only met by chance, and it met one over 0.1 eV below the usual search's lowest in 1 of those cases. In one its lowest site was 1.6 eV (20%) higher.", "In 15 random cases on flat metals, two more layers with a finer k-mesh and more vacuum changed barriers by a mean of 0.01 eV (2% of their mean size) and at most 0.03 eV, and adsorption energies by a mean of 0.04 eV (1% or less of their mean size) and at most 0.14 eV. In 1 case the larger cell gave no barrier. In one more the two cells' lowest sites were unlike structures, 2.8 eV apart.", "In 11 random cases on flat metals, a wider cell changed barriers by a mean of 0.01 eV (3% of their mean size) and at most 0.07 eV, and adsorption energies by a mean of 0.04 eV (1% of their mean size) and at most 0.11 eV. In one more the two cells' lowest sites were unlike structures, 1.1 eV apart."], "meanings": "An adsorption energy is from the clean slab and the free atom, and is negative where the atom binds. A barrier for hopping is the highest saddle on the lowest route that was found from the adatom's lowest site to a copy of it, less that site's energy. A structure counts as rearranged, and not as a site, if an atom of the slab has left its place, or if the adatom lies over 2 Å below where it would touch the slab from above (by covalent radii).", "doubts": ["Some of these results are doubtful; see the notes after them."], "energies_eV": {"barrier for hopping, in the easiest direction": {"r²SCAN+rVV10": 0.26, "PBEsol": 0.247, "RPBE": 0.19}, "adsorption energy": {"r²SCAN+rVV10": -4.504, "PBEsol": -4.467, "RPBE": -3.373}}, "not_found": ["r²SCAN+rVV10 has no barrier for hopping in any other direction, as it didn't converge on a saddle at the top of the path."], "agreement_between_methods": ["The barrier for hopping spans 0.070 eV among these 3 methods, or 30% of their mean size.", "The adsorption energy spans 1.131 eV among these 3 methods, or 27% of their mean size.", "They agree on the sign of each energy that more than one of them gives."], "rates_per_second": {"about": "At 25, 100, 250 and 400 °C, for crossing one copy of that saddle from the site that its barrier counts from, by transition-state theory with no tunnelling or recrossing. Every method takes r²SCAN+rVV10's prefactors, which treat the adatom alone, on a held slab, as a quantum harmonic oscillator. The prefactors haven't been checked against measurements, and an error of 0.1 eV in a barrier changes a rate 49-fold at 25 °C and 5.6-fold at 400 °C.", "hopping, in the easiest direction": {"prefactor": "8.6e11, 8.6e11, 8.6e11, 8.6e11 (from vibrations of 1.1, 1.9 and 3.2 THz at the site, and 2.3 and 3.2 THz across the saddle)", "r²SCAN+rVV10": "3.5e7, 2.7e8, 2.7e9, 9.8e9", "PBEsol": "5.8e7, 4.0e8, 3.6e9, 1.2e10", "RPBE": "5.3e8, 2.3e9, 1.3e10, 3.3e10", "fastest_over_slowest": "15, 8.8, 4.7, 3.3"}}, "routes_in_r²SCAN+rVV10": {"barrier for hopping, in the easiest direction": "The route runs along the close-packed rows. On the corrected potential the route has 1 move, of 2.7 Å, and advances by (2.7, 0.0) Å."}, "sites_and_saddles_in_r²SCAN+rVV10": {"lowest site": {"nearest_neighbours_A": "1 Mo at 2.67, 2 Mo at 2.82, 2 Mo at 3.09, 1 Mo at 3.12", "height_over_the_clean_slab's_outermost_atom_A": 1.38, "most_displaced_atom_of_the_slab": "Mo, by 0.08 Å", "adatom's_Bader_charge_e": -0.74, "adatom's_Hirshfeld_moment_muB": 0.01, "cell's_moment_muB": 0.38, "change_in_the_work_function_eV": 0.1, "atoms_around_the_adatom_A": "Au 0.00 0.00 0.00; Mo 0.82 0.00 -2.54; Mo -1.00 2.26 -1.37; Mo -1.00 -2.26 -1.37; Mo 1.71 2.19 -1.36; Mo 1.71 -2.19 -1.35; Mo -1.93 0.00 -2.44"}, "saddle of the hop in the easiest direction": {"energy_over_the_lowest_site_eV": 0.26, "nearest_neighbours_A": "1 Mo at 2.71, 2 Mo at 2.72, 1 Mo at 3.25", "height_over_the_clean_slab's_outermost_atom_A": 1.48, "most_displaced_atom_of_the_slab": "Mo, by 0.05 Å", "adatom's_Bader_charge_e": -0.65, "adatom's_Hirshfeld_moment_muB": -0.01, "cell's_moment_muB": 0.13, "change_in_the_work_function_eV": 0.08, "adatom's_rough_share_of_the_motion_along_the_path": 0.97, "atoms_around_the_adatom_A": "Au 0.00 0.00 0.00; Mo -0.78 0.00 -2.60; Mo 0.22 2.27 -1.49; Mo 0.22 -2.27 -1.49; Mo 1.98 0.00 -2.58; Mo -2.50 2.22 -1.47; Mo -2.50 -2.22 -1.47; Mo 2.90 2.22 -1.47; Mo 2.90 -2.23 -1.47"}, "other site 1": {"energy_over_the_lowest_site_eV": 0.71, "nearest_neighbours_A": "1 Mo at 2.63, 1 Mo at 2.64", "height_over_the_clean_slab's_outermost_atom_A": 2.28, "most_displaced_atom_of_the_slab": "Mo, by 0.07 Å", "adatom's_Bader_charge_e": -0.54, "adatom's_Hirshfeld_moment_muB": 0.0, "cell's_moment_muB": 0.24, "change_in_the_work_function_eV": 0.03, "atoms_around_the_adatom_A": "Au 0.00 0.00 0.00; Mo 1.40 -0.16 -2.22; Mo -1.40 -0.15 -2.23; Mo 0.42 2.06 -3.38; Mo 0.42 -2.36 -3.38; Mo -2.31 2.07 -3.37; Mo 4.02 -0.15 -2.26"}}, "clean_surface": {"work_function_eV": {"r²SCAN+rVV10": 4.17, "PBEsol": 4.17, "RPBE": 3.91}, "top_layer's_d_band_centre_from_the_Fermi_level_eV": {"r²SCAN+rVV10": {"Mo": -0.21}}, "largest_Hirshfeld_moment_of_an_atom_muB": {"r²SCAN+rVV10": 0.22, "PBEsol": 0.0, "RPBE": 0.0}}, "free_atom": {"moment_muB": {"r²SCAN+rVV10": 1.0, "PBEsol": 1.0, "RPBE": 1.0}}, "notes_on_the_results": {"doubts": ["The clean slab is magnetic in r²SCAN+rVV10 (up to 0.22 μB on an atom), but not in PBEsol and RPBE. That magnetism may be an error of the functional, which its values then carry."]}, "run_times": ["r²SCAN+rVV10 relaxation of a bulk metal in the DFT code (1 atoms): 9 s on 8 vCPUs (AMD EPYC).", "r²SCAN+rVV10 relaxation of a clean slab (84 atoms): 2,131 s on 16 vCPUs (AMD EPYC).", "search for sites and paths on the learned potential PET-MAD-S v1.6.0 (85 atoms): 409 s on 8 vCPUs (AMD EPYC).", "r²SCAN+rVV10 single points that steer the search in the DFT code, 3 runs (85 atoms): 11 to 20 s each on one H100.", "search for sites and paths on the learned potential PET-OMat-S v1.0.0, corrected to the DFT points so far, 5 runs (85 atoms): 112 to 459 s each on 8 vCPUs (AMD EPYC, Intel Xeon).", "r²SCAN+rVV10 points that settle a minimum, and its search for lower states, in the DFT code, 2 runs (85 atoms): 117 to 149 s each on one H100.", "r²SCAN+rVV10 points that settle a saddle, and its search for lower states, in the DFT code, 3 runs (85 atoms): 65 to 233 s each on one H100.", "r²SCAN+rVV10 single point of a clean slab, with the search for lower states, in the DFT code (84 atoms): 2,612 s on 16 vCPUs (AMD EPYC).", "r²SCAN+rVV10 states of a free atom in the DFT code (1 atoms): 21 s on 8 vCPUs (AMD EPYC).", "r²SCAN+rVV10 single points for the adatom's vibrations in the DFT code, 2 runs (85 atoms): 62 to 65 s each on one H100.", "PBEsol relaxation of a bulk metal in the DFT code (1 atoms): 7 s on 8 vCPUs (AMD EPYC).", "PBEsol relaxation of a clean slab, 2 runs (84 atoms): 53 to 301 s each on 16 vCPUs (AMD EPYC).", "PBEsol single point of a clean slab, with the search for lower states, in the DFT code (84 atoms): 290 s on 16 vCPUs (AMD EPYC).", "PBEsol states of a free atom in the DFT code (1 atoms): 10 s on 8 vCPUs (AMD EPYC).", "PBEsol points that settle a minimum, and its search for lower states, in the DFT code (85 atoms): 35 s on one H100.", "PBEsol points that settle a saddle, and its search for lower states, in the DFT code (85 atoms): 44 s on one H100.", "RPBE relaxation of a bulk metal in the DFT code (1 atoms): 7 s on 8 vCPUs (AMD EPYC).", "RPBE relaxation of a clean slab, 2 runs (84 atoms): 43 to 375 s each on 16 vCPUs (AMD EPYC).", "RPBE single point of a clean slab, with the search for lower states, in the DFT code (84 atoms): 322 s on 16 vCPUs (AMD EPYC).", "RPBE states of a free atom in the DFT code (1 atoms): 9 s on 8 vCPUs (AMD EPYC).", "RPBE points that settle a minimum, and its search for lower states, in the DFT code (85 atoms): 38 s on one H100.", "RPBE points that settle a saddle, and its search for lower states, in the DFT code (85 atoms): 34 s on one H100."]}